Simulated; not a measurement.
{"formula": "Ca2PdGa7", "space_group": "P-4m2", "property": "electric field gradients and quadrupole couplings", "method": {"name": "r²SCAN", "program": "our DFT code", "known_error": "In our tests on 74 crystals, 83 quadrupole couplings of various elements lay typically 10% from the measured ones, and within 25% four times in five, though small ones can be far off."}, "notes": ["The gradients are for atoms at rest. Vzz is the tensor's principal value of largest size. A coupling is the size of eQVzz/h, for the isotope's tabulated quadrupole moment Q (Stone, IAEA, INDC(NDS)-0833, 2021). A site's number counts its element's sites in the structure's order.", "The gradient at Pd is what is left of large parts that cancel. In our repeats of gradients over 0.3 × 10²¹ V/m² that passed our other checks, our DFT code's and VASP's sizes differed by over a quarter at 3 of 36 sites of Pd and 12 of 55 of Pt."], "caution": "Some of these results are doubtful; see the notes after them.", "values": {"sites": {"Ca": {"Vzz_1e21_V_per_m2": -0.91, "asymmetry": 0.63, "isotope": "43Ca", "quadrupole_coupling_size_MHz": 0.897, "highest_NQR_line_MHz": 0.184}, "Pd": {"Vzz_1e21_V_per_m2": -2.37, "asymmetry": 0.0, "isotope": "105Pd", "quadrupole_coupling_size_MHz": 37.8, "highest_NQR_line_MHz": 11.3}, "Ga1": {"Vzz_1e21_V_per_m2": -3.53, "asymmetry": 0.0, "Vzz_axis": "along c", "isotope": "69Ga", "quadrupole_coupling_size_MHz": 14.6, "highest_NQR_line_MHz": 7.29}, "Ga2": {"Vzz_1e21_V_per_m2": -4.81, "asymmetry": 0.0, "Vzz_axis": "along c", "isotope": "69Ga", "quadrupole_coupling_size_MHz": 19.9, "highest_NQR_line_MHz": 9.94}, "Ga3": {"Vzz_1e21_V_per_m2": -4.89, "asymmetry": 0.0, "Vzz_axis": "along c", "isotope": "69Ga", "quadrupole_coupling_size_MHz": 20.2, "highest_NQR_line_MHz": 10.1}, "Ga4": {"Vzz_1e21_V_per_m2": -3.09, "asymmetry": 0.13, "Vzz_axis": "along c (towards a neighbouring Ga)", "isotope": "69Ga", "quadrupole_coupling_size_MHz": 12.8, "highest_NQR_line_MHz": 6.41}, "Ga5": {"Vzz_1e21_V_per_m2": 1.46, "asymmetry": 0.9, "Vzz_axis": "at right angles to c", "isotope": "69Ga", "quadrupole_coupling_size_MHz": 6.05, "highest_NQR_line_MHz": 3.41}}}, "structure": {"cell": {"a": 4.217, "c": 10.858}, "sites": [["Ca", "2g", 0, 0.5, 0.2426], ["Pd", "1a", 0, 0, 0], ["Ga", "1b", 0.5, 0.5, 0], ["Ga", "1c", 0.5, 0.5, 0.5], ["Ga", "1d", 0, 0, 0.5], ["Ga", "2g", 0, 0.5, 0.6399], ["Ga", "2g", 0, 0.5, 0.868]], "relaxed_in": "r²SCAN", "starting_structure": "a calculated one from the Alexandria database"}, "ground_state": {"method": "r²SCAN", "program": "our DFT code", "energy_above_hull_meV_per_atom": 18, "magnetic_order": "none"}, "notes_on_the_results": {"notes": ["At Ga5, a coarser mesh of k-points changes the gradient by 5%.", "By Löwdin's projections, Ga1's p orbital along the axis of Vzz holds 0.82 electrons, and the two across it 0.73 each on average; Ga2's p orbital along the axis of Vzz holds 0.78 electrons, and the two across it 0.63 each on average; Ga3's p orbital along the axis of Vzz holds 0.78 electrons, and the two across it 0.63 each on average. These counts move charge from anions to cations, so they compare only between sites with like neighbours, and to about 0.03 electron. In our tests an imbalance of under 0.2 electron followed the gradient poorly.", "At Ca and Pd, a coarser mesh of k-points may change the gradient by up to a quarter, or by 0.04 × 10²¹ V/m² where it is small.", "Where the asymmetry is near 1, Vzz's sign and axis say little."]}, "run_times": {"this_property": ["Our DFT code, r²SCAN single point with electric field gradients (10 atoms, 1,960 k-points): 24 s on 16 vCPUs (AMD EPYC).", "Our DFT code, r²SCAN single point with electric field gradients (10 atoms, 968 k-points): 48 s on 4 vCPUs (AMD EPYC).", "Our DFT code, r²SCAN single point (10 atoms, 432 k-points): 33 s on 4 vCPUs (AMD EPYC).", "Together these used 12 vCPU-minutes."]}}